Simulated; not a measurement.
{"reaction": "HfCp2(NMe2)2 → HfCp2H(NMe2) + MeN=CH2", "what": "β-Hydride elimination from NMe2 in bis(cyclopentadienyl)bis(dimethylamido)hafnium, in the gas", "ligands": {"Cp": "cyclopentadienyl", "NMe2": "dimethylamido"}, "about": "Each species is calculated as one uncharged molecule in vacuum, in its lowest form found, whatever its form in a real solid, liquid or vapour. Molecules are chosen to fill series, and some have never been made.", "series": ["β-Hydride elimination from NMe2 in MCp2(NMe2)2, in the gas", "β-Hydride elimination from X in HfCp2X2, in the gas"], "method": {"program": "The DFT code, in Gaussian basis sets, with all electrons and scalar relativity (X2C).", "structures": "Shapes, conformers and spins were searched with the learned potential OrbMol-v2. The lowest few of each spin were then relaxed in PBE0-D3(BJ), which also gave the harmonic vibrations. That used x2c-TZVPPall on C and H, and the energies' basis on other atoms.", "energies": "Single points on those structures, each with a search for lower electronic states, in x2c-TZVPPall (quadruple zeta from K on) with added diffuse functions, and with no counterpoise correction. Open shells are unrestricted, and so is a singlet where that lowers it. Each species has the spin that is lowest in ωB97M-V, which is the main method. ωB97M(2) is a double hybrid.", "CCSD(T)": "On restricted Hartree–Fock orbitals, in x2c-TZVPPall, plus MP2's change on going to x2c-QZVPPall with added diffuse functions. Hf to Hg instead have cc-pwCVTZ-PP and cc-pwCVQZ-PP, with core potentials. The valence is correlated, with any shells just under it, and the rest is frozen. It isn't extrapolated to a complete basis.", "thermal_terms": "An ideal gas at 1 bar, of rigid rotors with PBE0-D3(BJ)'s unscaled harmonic vibrations. The entropy of modes under about 100 cm⁻¹ is damped by Grimme's formula. Only one conformer counts, so entropies and free energies of floppy molecules are rough. All the methods share these terms, and the spin–orbit shift.", "charges_and_bond_orders": "Intrinsic charges and spin populations come from the DFT code's own form of intrinsic atomic orbitals, and bond orders are Wiberg–Mayer indices in similar orbitals.", "spin_orbit_coupling": "Its shift is that of self-consistent two-component PBE0, in a triple-zeta basis with spin–orbit core potentials on heavy atoms. A light degenerate radical has its first-order lowering instead, and a free F, Cl or Br atom has its hydride's shift plus that lowering (an atom's from the DFT code's built-in PBE atom)."}, "check_against_measurements": "This kind of step is unchecked, as the check had no such case. On 16 measured enthalpies of reductive elimination (of H2, CH4, SiH4 or a halogen, mostly from groups 13 and 14), ωB97M-V is off by a mean of 11 kJ/mol (3.7%), and passes the marks that were set beforehand.", "check_of_the_search": "Of 139 random reactions that were searched again, with 2.5 times the effort and other random starts, 0 of 263 species and 2 of 32 saddles came out over 4 kJ/mol lower. The largest fall in a barrier was 41 kJ/mol (13%). The reaction enthalpies moved by a mean of 0.1 kJ/mol (0.04%). That leaves out 1 whose repeat hadn't ended.", "products_less_reactants": {"enthalpy_at_298_K_kJ_per_mol": {"ωB97M-V": 150.6, "PBE0-D3(BJ)": 157.4, "r²SCAN-D4": 154.4, "ωB97M(2)": 152.9, "CCSD(T)": 152.8}, "agreement": "The 5 values agree on its sign. They span 7 kJ/mol, or 5% of ωB97M-V's.", "its_parts_kJ_per_mol": {"ωB97M-V electronic energy": 167.3, "spin–orbit shift": 0.0, "PBE0-D3(BJ) zero-point energy": -16.9, "heating to 298 K": 0.2}, "PBE0-D3(BJ)_entropy_at_298_K_J_per_mol_K": 184, "ωB97M-V_Gibbs_energy_at_1_bar_kJ_per_mol": {"298 K": 96, "500 K": 58, "700 K": 21}, "D3(BJ)_dispersion's_part_of_PBE0's_value_kJ_per_mol": 26.0}, "barrier": {"path": "One step, in the reactant's spin, in which a hydrogen moves from the ligand's β carbon to the centre, through a four-membered ring. No other mechanism was searched, and one may be faster.", "search": "It's the lowest found in 40 tries with the learned potential OrbMol-v2, refined in PBE0-D3(BJ). It was followed downhill to both sides in PBE0-D3(BJ) too.", "check_against_measurements": "This reaction counts as unchecked, as the check had too few cases like it. A check on 9 measured activation energies (of β-hydride elimination from alkyls of B, Al and Ga, and of the decay of SiH4, Si2H6 and GeH4) missed its marks, as only 5 gave a saddle in PBE0. With ωB97M-V added for such saddles, 9 of the same cases give one, and ωB97M-V is off by a mean of 10 kJ/mol (6.3%), and most on Si2H6, whose saddle lies under its products. Its changes between like molecules are 83% off, and too few are clear for a verdict.", "from_the_separate_reactants_to_the_saddle_without_tunnelling": {"enthalpy_at_298_K_kJ_per_mol": {"ωB97M-V": 215.5, "PBE0-D3(BJ)": 212.1, "r²SCAN-D4": 210.7, "ωB97M(2)": 216.1, "CCSD(T)": 217.4}, "agreement": "The 5 values agree on its sign. They span 7 kJ/mol, or 3% of ωB97M-V's.", "its_parts_kJ_per_mol": {"ωB97M-V electronic energy": 229.0, "spin–orbit shift": 0.0, "PBE0-D3(BJ) zero-point energy": -11.5, "heating to 298 K": -2.0}, "PBE0-D3(BJ)_entropy_at_298_K_J_per_mol_K": -7, "ωB97M-V_Gibbs_energy_at_1_bar_kJ_per_mol": {"298 K": 218, "500 K": 219, "700 K": 222}, "D3(BJ)_dispersion's_part_of_PBE0's_value_kJ_per_mol": -2.4}, "saddle_in_PBE0-D3(BJ)": {"imaginary_wavenumber_cm⁻¹": 156, "breaking": [{"bond": "C–H", "length_Å": 1.877, "order": 0.16}, {"bond": "Hf–N", "length_Å": 2.904, "order": 0.19}], "forming": [{"bond": "Hf–H", "length_Å": 1.856, "order": 0.63}], "moving_hydrogen's_intrinsic_charge_e": -0.2, "centre's_intrinsic_charge_e": 1.17, "atoms_Å": "Hf 0.000 0.000 0.000; C 1.659 -1.508 -1.132; C 2.083 -0.201 -1.412; C 1.090 0.421 -2.208; C 0.065 -0.518 -2.437; C 0.397 -1.701 -1.752; H 2.199 -2.232 -0.543; H 3.005 0.248 -1.082; H 1.109 1.437 -2.572; H -0.838 -0.345 -3.000; H -0.189 -2.608 -1.736; C 0.016 -2.065 1.409; C 0.549 -1.067 2.236; C -0.478 -0.127 2.495; C -1.639 -0.551 1.837; C -1.334 -1.738 1.131; H 0.538 -2.935 1.046; H 1.560 -1.017 2.607; H -0.377 0.771 3.085; H -2.578 -0.025 1.819; H -2.019 -2.330 0.545; C -1.801 1.978 -1.705; N -1.792 0.908 -0.736; C -3.015 0.171 -0.927; H -2.672 2.636 -1.558; H -1.881 1.601 -2.742; H -0.910 2.595 -1.627; H -3.155 -0.623 -0.197; H -3.891 0.835 -0.859; H -3.073 -0.301 -1.927; C 1.326 2.561 0.781; N 0.163 2.878 0.357; C -0.852 3.224 1.318; H 2.141 2.472 0.069; H 1.610 2.602 1.840; H 1.516 0.693 0.816; H -1.733 2.598 1.154; H -0.515 3.123 2.360; H -1.156 4.261 1.155"}}, "rates": {"method": "Transition-state theory for this one path, with no tunnelling or recrossing. It's capped where the step or its reverse would outrun the collisions of hard spheres 5 Å across. It's the forward rate alone, in the high-pressure limit, so a small molecule at a reactor's pressure can be far slower, and a surface far faster. The rates aren't checked against measurements, and an error of 10 kJ/mol changes one 8-fold at 300 °C. The methods share their entropies, whose error can be tenfold too, and isn't in the spread.", "200 °C": {"log10_of_the_rate_per_s": {"ωB97M-V": -11.2, "PBE0-D3(BJ)": -10.8, "r²SCAN-D4": -10.7, "ωB97M(2)": -11.3, "CCSD(T)": -11.4}, "spread_across_methods_in_powers_of_ten": 0.7, "in_ωB97M-V": {"set_by": "the saddle", "ΔH_kJ_per_mol": 215, "log10_of_the_prefactor_of_exp(−ΔH/RT)_per_s": 12.5}}, "300 °C": {"log10_of_the_rate_per_s": {"ωB97M-V": -7.0, "PBE0-D3(BJ)": -6.7, "r²SCAN-D4": -6.6, "ωB97M(2)": -7.0, "CCSD(T)": -7.2}, "spread_across_methods_in_powers_of_ten": 0.6, "in_ωB97M-V": {"set_by": "the saddle", "ΔH_kJ_per_mol": 214, "log10_of_the_prefactor_of_exp(−ΔH/RT)_per_s": 12.5}}, "400 °C": {"log10_of_the_rate_per_s": {"ωB97M-V": -4.0, "PBE0-D3(BJ)": -3.8, "r²SCAN-D4": -3.7, "ωB97M(2)": -4.1, "CCSD(T)": -4.2}, "spread_across_methods_in_powers_of_ten": 0.5, "in_ωB97M-V": {"set_by": "the saddle", "ΔH_kJ_per_mol": 214, "log10_of_the_prefactor_of_exp(−ΔH/RT)_per_s": 12.6}}}, "species": [{"species": "HfCp2(NMe2)2", "name": "bis(cyclopentadienyl)bis(dimethylamido)hafnium", "formula": "C14H22HfN2", "spin": "singlet", "starts_relaxed": {"by the learned potential": 32, "by DFT, until clearly higher": 1}, "in_PBE0-D3(BJ)": {"bonds_to_the_centre": [{"ligand": "Cp", "count": 2, "binds": "by 5 of its 5 possible donor atoms", "distances_Å": {"Hf–C": [2.521, 2.528, 2.541, 2.564, 2.575]}, "sum_of_those_bonds'_orders": 1.12, "ligand's_intrinsic_charge_e": -0.33}, {"ligand": "NMe2", "count": 2, "distances_Å": {"Hf–N": 2.074}, "bond_order": 0.92, "relaxed_force_constant_N_per_m": 253, "ligand's_intrinsic_charge_e": -0.33}], "angles_degrees": {"Cp–Hf–Cp": [125], "Cp–Hf–N": [106, 111], "N–Hf–N": [94]}, "centre's_charge_e": {"intrinsic": 1.3, "Bader": 2.31}, "dipole_moment_D": 0.82, "highest_filled_level_eV": -5.22, "orbital_gap_eV": 4.89, "zero_point_energy_kJ_per_mol": 874.0, "entropy_at_298_K_J_per_mol_K": 576, "strongest_harmonic_infrared_bands_[cm⁻¹,km/mol]": [[812, 153], [823, 198], [992, 164], [2948, 508], [2975, 181]], "atoms_Å": "Hf 0.000 0.000 0.000; C 1.885 -1.507 -0.896; C 2.358 -0.191 -0.987; C 1.564 0.495 -1.941; C 0.599 -0.401 -2.423; C 0.775 -1.635 -1.756; H 2.288 -2.277 -0.257; H 3.198 0.212 -0.443; H 1.673 1.527 -2.232; H -0.169 -0.179 -3.146; H 0.179 -2.523 -1.902; C -0.080 -2.215 1.311; C 0.637 -1.274 2.080; C -0.271 -0.275 2.499; C -1.527 -0.572 1.950; C -1.406 -1.772 1.206; H 0.324 -3.105 0.856; H 1.686 -1.320 2.329; H -0.027 0.585 3.101; H -2.423 0.017 2.062; H -2.194 -2.280 0.673; C -1.727 1.700 -1.781; N -1.799 0.613 -0.831; C -3.149 0.120 -0.802; H -2.451 2.488 -1.527; H -1.962 1.375 -2.808; H -0.739 2.159 -1.788; H -3.288 -0.657 -0.054; H -3.861 0.929 -0.576; H -3.457 -0.300 -1.774; C 1.798 2.664 0.493; N 0.572 1.917 0.549; C -0.401 2.685 1.293; H 1.633 3.666 0.065; H 2.232 2.823 1.494; H 2.554 2.171 -0.113; H -1.374 2.195 1.302; H -0.091 2.855 2.337; H -0.542 3.678 0.840"}}, {"species": "HfCp2H(NMe2)", "name": "bis(cyclopentadienyl)(dimethylamido)hydridohafnium", "formula": "C12H17HfN", "spin": "singlet", "starts_relaxed": {"by the learned potential": 32, "by DFT, until clearly higher": 1}, "in_PBE0-D3(BJ)": {"bonds_to_the_centre": [{"ligand": "Cp", "count": 1, "binds": "by 5 of its 5 possible donor atoms", "distances_Å": {"Hf–C": [2.492, 2.496, 2.501, 2.503, 2.509]}, "sum_of_those_bonds'_orders": 1.24, "ligand's_intrinsic_charge_e": -0.27}, {"ligand": "Cp", "count": 1, "binds": "by 5 of its 5 possible donor atoms", "distances_Å": {"Hf–C": [2.48, 2.51, 2.535, 2.54, 2.548]}, "sum_of_those_bonds'_orders": 1.16, "ligand's_intrinsic_charge_e": -0.3}, {"ligand": "H", "count": 1, "distances_Å": {"Hf–H": 1.832}, "bond_order": 0.82, "relaxed_force_constant_N_per_m": 163, "ligand's_intrinsic_charge_e": -0.27}, {"ligand": "NMe2", "count": 1, "distances_Å": {"Hf–N": 2.061}, "bond_order": 1.0, "relaxed_force_constant_N_per_m": 266, "ligand's_intrinsic_charge_e": -0.28}], "angles_degrees": {"Cp–Hf–Cp": [130], "Cp–Hf–H": [100], "Cp–Hf–N": [110, 113], "H–Hf–N": [97]}, "centre's_charge_e": {"intrinsic": 1.12, "Bader": 2.17}, "dipole_moment_D": 1.59, "highest_filled_level_eV": -5.85, "orbital_gap_eV": 5.26, "zero_point_energy_kJ_per_mol": 677.9, "entropy_at_298_K_J_per_mol_K": 500, "strongest_harmonic_infrared_bands_[cm⁻¹,km/mol]": [[819, 310], [999, 131], [1680, 191], [2966, 211], [2996, 68]], "atoms_Å": "Hf 0.000 0.000 0.000; C -2.025 -1.273 -0.730; C -2.166 -1.081 0.658; C -1.142 -1.808 1.301; C -0.370 -2.448 0.311; C -0.913 -2.116 -0.947; H -2.645 -0.826 -1.491; H -2.916 -0.479 1.143; H -0.970 -1.847 2.366; H 0.485 -3.084 0.481; H -0.541 -2.458 -1.900; C 1.414 0.708 1.998; C 1.784 1.548 0.919; C 2.393 0.755 -0.064; C 2.378 -0.587 0.386; C 1.808 -0.599 1.681; H 0.915 1.025 2.900; H 1.613 2.612 0.874; H 2.770 1.095 -1.015; H 2.789 -1.436 -0.139; H 1.664 -1.472 2.298; H -1.020 1.247 0.873; C 0.358 2.184 -2.092; N -0.129 0.837 -1.879; C -0.641 0.350 -3.135; H 1.195 2.210 -2.808; H -0.436 2.822 -2.502; H 0.687 2.651 -1.165; H 0.133 0.383 -3.917; H -0.991 -0.676 -3.069; H -1.477 0.969 -3.496"}}, {"species": "MeN=CH2", "name": "N-methylmethanimine", "formula": "C2H5N", "smiles": "C=NC", "spin": "singlet"}], "run_times": ["search over shapes, conformers and spins, with the learned potential OrbMol-v2, 3 runs (8 to 39 atoms): 23 to 466 s each on 4 vCPUs (AMD EPYC).", "PBE0-D3(BJ) relaxations and vibrations, in the DFT code, 2 runs (31 to 39 atoms): 401 to 729 s each on 16 vCPUs (AMD EPYC).", "single points in four functionals, with PBE0's charges and bond orders, in the DFT code, 3 runs (31 to 39 atoms): 276 to 604 s each on 16 vCPUs (AMD EPYC).", "PBE0-D3(BJ) relaxations and vibrations, in the DFT code (8 atoms): 34 s on 4 vCPUs (AMD EPYC).", "single points in four functionals, with PBE0's charges and bond orders, in the DFT code (8 atoms): 23 s on 4 vCPUs (AMD EPYC).", "PBE0 single points without and with spin–orbit coupling, in the DFT code, 3 runs (31 to 39 atoms): 45 to 56 s each on 16 vCPUs (AMD EPYC).", "CCSD(T) in a triple-zeta basis, and MP2 in a quadruple-zeta one, in the DFT code, 3 runs (31 to 39 atoms): 101 to 218 s each on one H200.", "PBE0 single points without and with spin–orbit coupling, in the DFT code (8 atoms): 4 s on 4 vCPUs (AMD EPYC).", "CCSD(T) in a triple-zeta basis, and MP2 in a quadruple-zeta one, in the DFT code (8 atoms): 6 s on 8 vCPUs (AMD EPYC).", "search for the saddle point, with the learned potential OrbMol-v2 (39 atoms): 2,590 s on 4 vCPUs (AMD EPYC).", "PBE0-D3(BJ) saddle search and vibrations, in the DFT code (39 atoms): 2,488 s on 16 vCPUs (AMD EPYC)."]}